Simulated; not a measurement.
{"formula": "C5H10N2O5", "space_group": "C2/c", "property": "spin–orbit splittings at the band edges", "method": {"name": "r²SCAN with spin–orbit coupling", "program": "dft", "known_error": "In our tests on 11 semiconductors with no atom heavier than tellurium, r²SCAN's split-off energies were typically 5% under the measured ones (in Carrier and Wei, arXiv:cond-mat/0403409), while its gaps are usually too narrow, and its spin splittings have had only one test against measurement (Sakano et al., arXiv:1205.3005)."}, "notes": ["The bands, and so the gap, were made self-consistent with spin–orbit coupling, with no atom moved.", "The crystal has an inversion, which with time reversal keeps every level twofold, so no band's spins are split.", "Coordinates of k are in the reciprocal axes of the conventional cell.", "The remaining notes are on the crystal's structure and ground state.", "In a crystal of molecules, the gap in r²SCAN+rVV10 was typically 35 to 45% narrower than by G₀W₀ in our tests."], "structure": {"cell": {"a": 18.584, "b": 6.438, "c": 6.179, "beta": 89.49}, "sites": [["C", "4e", 0, 0.2473, 0.25], ["C", "8f", 0.1601, 0.1256, 0.9161], ["C", "8f", 0.2169, 0.2887, 0.9418], ["H", "8f", 0.0583, 0.5062, 0.3368], ["H", "8f", 0.0615, 0.0887, 0.8238], ["H", "8f", 0.0954, 0.2641, 0.4], ["H", "8f", 0.1933, 0.4234, 0.0232], ["H", "8f", 0.2314, 0.3399, 0.778], ["O", "4e", 0, 0.0499, 0.25], ["O", "8f", 0.0976, 0.2041, 0.8561], ["O", "8f", 0.17, 0.0605, 0.4418], ["N", "8f", 0.0529, 0.3502, 0.3487]], "relaxed_in": "r²SCAN+rVV10", "starting_structure": "a measured one from the Crystallography Open Database"}, "values": {"r²SCAN_gap_without_the_coupling_eV": 5.36, "r²SCAN_gap_with_the_coupling_eV": 5.36, "valence_top_at": "Γ", "conduction_bottom_at": "near k = (0.97, 0.14, 0)", "valence_spin_splitting_meV": 0, "valence_spin_splitting_coefficient_α_eV_Å": 0, "conduction_spin_splitting_meV": 0, "conduction_spin_splitting_coefficient_α_eV_Å": 0}, "ground_state": {"method": "r²SCAN+rVV10", "program": "dft", "energy_above_hull_meV_per_atom": 90, "magnetic_order": "none"}, "notes_on_the_results": {"notes": ["Without the coupling, neither edge is a threefold level that lies clear of the other bands, so no split-off energy is given.", "The remaining notes are on the crystal's structure and ground state.", "Its volume ends 6% smaller than in the measured structure from which it began. The calculation leaves out thermal and zero-point expansion."]}, "run_times": {"this_property": ["r²SCAN single point (44 atoms, 24 k-points): 9 s on 4 vCPUs (Intel Xeon).", "r²SCAN single point (44 atoms, 96 k-points): 11 s on 16 vCPUs (Intel Xeon).", "r²SCAN single point with band energies, 2 runs (44 atoms, 24 k-points): 10 s (bands at 67 k-points) and 19 s (bands at 34 k-points) on 16 vCPUs.", "r²SCAN+SOC single point with band energies (44 atoms, 24 k-points, with a search for the band edges over many further k-points): 18 s on 16 vCPUs (AMD EPYC).", "Together these used 16 vCPU-minutes."]}}